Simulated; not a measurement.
{"formula": "MgVNi6", "space_group": "P4/mmm", "property": "optical response and colour of a metal", "method": {"name": "r²SCAN", "program": "dft", "known_error": "In our tests on 21 metals, its reflectance near 633 nm missed the measured one by 4 percentage points in the median, but by 19 to 28 in copper, TiN and AuAl₂, and in an earlier test by 38 in VN."}, "notes": ["The spectrum is that of independent particles, without local fields or spin–orbit coupling. The free electrons' damping isn't calculated, but taken as 0.1 eV. The transitions between bands are smeared by 0.1 eV, and their lifetimes, which would smooth peaks and dips, are left out.", "A reflectance is a flat surface's at normal incidence, and the colour is that of its mirror reflection in daylight. They and ε are means over polarisations. The film is free-standing and has that mean ε, and the sunlight is AM1.5G. The sphere is far smaller than the wavelength, and a value for a range is a mean over photon energy.", "These are the figures of the magnetic order that is given, and can change much with that order. The plasma energy and colour can be far off if the moments are false.", "The lowest plasmon is taken as the first energy at which ε₁ rises through zero with an ε₂ under 2, or under 5 if that zero is sharp. The strongest peak of energy loss can lie far higher. Over 8 eV ε₁ often grazes zero, so the plasmon can be many eV wide, and another zero could have counted. Its energy hasn't been tested against measurement."], "caution": "The crystal's structure or ground state is in some doubt; see the notes after the results.", "structure": {"cell": {"a": 3.564, "c": 7.063}, "sites": [["Mg", "1a", 0, 0, 0], ["V", "1b", 0, 0, 0.5], ["Ni", "1c", 0.5, 0.5, 0], ["Ni", "1d", 0.5, 0.5, 0.5], ["Ni", "4i", 0, 0.5, 0.262]], "relaxed_in": "r²SCAN", "starting_structure": "a guess, made by putting other elements into a known structure and scaling its cell"}, "values": {"unscreened_plasma_energy_of_free_electrons_eV": 2.55, "least_unscreened_plasma_energy_over_polarisations_eV": 2.02, "polarisation_of_plasmon_and_onset": "across c", "lowest_plasmon_eV": 11.03, "interband_onset_eV": null, "reflectance_percent": {"450 nm": 68, "550 nm": 70, "633 nm": 71, "650 nm": 72}, "permittivity_at_633_nm": {"ε1": -16, "ε2": 41}, "interband_ε2": {"0.5 eV": 39, "0.75 eV": 66, "1 eV": 65, "1.25 eV": 56, "1.5 eV": 59, "2 eV": 38, "3 eV": 14, "5 eV": 5.4}, "plasmonic_quality_−ε1/ε2_at_633_nm": 0.4, "colour_CIELAB": {"L*": 87, "a*": -1, "b*": 2, "C*": 2}, "sunlight_absorbed_by_an_opaque_piece_percent": 32, "daylight_through_a_10_nm_film_percent": 11, "width_of_hyperbolic_range_eV": 0.0, "absorption_of_a_small_sphere_in_water_um2_per_um3": {"400 to 700 nm": 10, "700 to 1350 nm": 2.2}, "mean_interband_ε2_from_800_to_2500_nm": 60}, "ground_state": {"method": "r²SCAN", "program": "dft", "energy_above_hull_meV_per_atom": 8, "magnetic_order": "ferrimagnetic"}, "notes_on_the_results": {"notes": ["The free electrons' plasma energy is 2.55 eV (2.8 across c and 2.0 along c). The plasmon is given for light polarised across c, where the crystal conducts best. That polarisation's ε₁ first rises through zero at 0.30 eV, but with an ε₂ of 44 that is too damped to count as a plasmon. The lowest zero that is sharp, or has little loss, is the plasmon at 11.03 eV.", "Up to 8 eV, the mean ε₂ of the transitions between bands has local peaks of 66 at 0.9 eV and 6.3 at 5.9 eV. For light polarised across c, the ε₂ of the transitions between bands is already over 1 at 0.3 eV, the lowest energy that is looked at, so no onset is given. A clear window, in which it stays under 1 just above the plasmon, is looked for only where the plasmon lies under 5 eV.", "At 633 nm, depending on the polarisation, it reflects 74% across c and 66% along c, a contrast of 8 points.", "The absorption of a small sphere of it in water has no strong, clear peak between 0.5 and 5 eV, but rises to 99 μm² per μm³ by 5 eV. The sphere's plasmon needs ε₁ near −3.5 and a small ε₂.", "The remaining notes are on the crystal's structure and ground state.", "DFT often gives a metal weak moments that the real one lacks, so this one's may not be real."]}, "run_times": {"this_property": ["r²SCAN single point with independent-particle optics (8 atoms, 968 k-points, 484-point k-mesh for the optics, 133 bands, k·p interpolation between the k-points, spin-polarised): 4.0 min on 4 vCPUs (Intel Xeon)."]}}